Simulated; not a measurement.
{"formula": "Zn2Ge2AsP3", "space_group": "C2", "property": "point defect", "of": {"defect": "P on As's site"}, "method": {"name": "HSE06 supercell at one k-point, with the atoms held where r²SCAN left them after a search in PBEsol, and corrected for its size", "program": "VASP 6.6.1, with our DFT code for the band gap and the permittivities, and pydefect 0.10.1 for the correction", "known_error": "This sort of defect wasn't checked systematically, but donors' levels deeper than 0.1 eV were 0.3 eV from measured ones on average, and anion vacancies' 0.5 eV."}, "notes": ["Charges from +2 to −2 were calculated, in a supercell of 48 atoms whose images lie 10.2 Å apart. There, at one mean-value k-point, away from Γ, VASP relaxed 16 defect structures with PBEsol, and then, with r²SCAN, the best at each charge that the defect held. A relaxation stops, often at its first step in the second functional, once it is predicted to gain under 4 meV more in the first or 8 meV in the second, and that gain is counted. One that runs out of steps may have up to 50 meV left. The size correction (after Kumagai and Oba) uses a static permittivity of 12.6 to 13.0 by axis.", "VASP then ran HSE06 on one of the defect's structures and on the perfect cell, with the atoms held. Those are the states that were stable in r²SCAN or might become so, and the hybrid hasn't tested any other charge. The valence-band top is the perfect cell's highest level, moved by r²SCAN's step from its k-point to the true top, and the gap of 1.8 eV is HSE06's by our DFT code.", "An electron that might trap itself beside it wasn't sought. Only the nearest neighbours are listed, so longer bonds may be left out.", "The remaining notes are on the crystal's structure and ground state.", "The gap in r²SCAN is typically 20 to 30% too narrow, by our tests."], "values": {"host_band_gap_eV": 1.8, "stable_charges": [0], "transition_levels": []}, "structure": {"cell": {"a": 12.142, "b": 5.493, "c": 5.511, "beta": 116.76}, "sites": [["Zn", "4c", 0.1291, 0, 0.8699], ["Ge", "4c", 0.1263, 0.5134, 0.381], ["As", "2a", 0, 0.2564, 0], ["P", "2b", 0, 0.7553, 0.5], ["P", "4c", 0.2501, 0.2594, 0.7441]], "relaxed_in": "r²SCAN", "starting_structure": "a calculated one from the Open Quantum Materials Database"}, "ground_state": {"method": "r²SCAN", "program": "our DFT code", "energy_above_hull_meV_per_atom": 4, "magnetic_order": "none"}, "notes_on_the_results": {"notes": ["The defect is neutral at every Fermi level, with no level found in the gap. No positive state was found to be stable in the gap. No negative state was found to be stable in the gap.", "Counting from the valence-band top, the study from r²SCAN's energies, in the same gap, has no level in the gap.", "At a charge of 0, it has 2 Ge at 2.34 Å and 2 Zn at 2.37 Å, where As had 2 Ge at 2.42 Å and 2 Zn at 2.44 Å."]}, "run_times": {"this_property": ["Our DFT code, r²SCAN single point (8 atoms, 60 k-points): 5 s on 4 vCPUs (AMD EPYC 9R45).", "Our DFT code, HSE06 single point with band energies (8 atoms, 5×5×5 k-mesh, bands at 4 k-points): 97 s on 16 vCPUs (AMD EPYC).", "Our DFT code, r²SCAN single point with band energies (8 atoms, 128 k-points, bands at 4 k-points): 7 s on 4 vCPUs (AMD EPYC 9R45).", "Our DFT code, r²SCAN DFPT Γ-point phonons, permittivity and Born charges with their ground state (8 atoms, 96 k-points, 384-point k-mesh for the density and further k-points of its own for the field's response): 97 s on 16 vCPUs (AMD EPYC).", "pydefect, finite-size charge corrections, 14 runs: 1 to 2 s each on 4 vCPUs (AMD EPYC), summing to 25 s.", "Its runs, timed or not, include those on the perfect crystal, and the semilocal search for the defect's structures."]}}